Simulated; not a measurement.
{"formula": "CoRuF6", "space_group": "R-3", "property": "band gap", "method": {"name": "HSE06, without phonons or spin–orbit coupling", "program": "dft", "known_error": "In our tests on 44 magnetic insulators of 3d metals, HSE06 missed the measured gap, mostly an edge of absorption, by 0.7 eV on average, and was usually too wide."}, "notes": ["Whether the gap is direct is judged in the zone of the magnetic cell, which is twice as large as the crystal's primitive cell and folds its bands.", "An atomic sphere holds only a third to three quarters of a 4d or 5d ion's spin.", "The remaining notes are on the crystal's structure and ground state.", "r²SCAN+U can choose the wrong magnetic order, or give one to a crystal that really has none."], "caution": "The crystal's structure or ground state is in some doubt; see the notes after the results.", "structure": {"cell": {"a": 5.019, "c": 13.707}, "sites": [["Co", "3a", 0, 0, 0], ["Ru", "3b", 0, 0, 0.5], ["F", "18f", 0.0125, 0.3645, 0.2487]], "relaxed_in": "r²SCAN+U (U = 2.3 eV on Co)", "starting_structure": "a calculated one, made by putting other elements into a structure from the Materials Project or the Crystallography Open Database and relaxing it with the learned potential PET-OMat"}, "values": {"band_gap_eV": 2.39, "gap_type": "indirect, but nearly direct", "least_direct_gap_eV": 2.42, "sizes_of_the_largest_moments_within_atomic_spheres_μB": {"Co": 2.64, "Ru": 1.21}}, "ground_state": {"method": "r²SCAN+U", "program": "dft", "energy_above_hull_meV_per_atom": 0, "band_gap_eV": 0.66, "magnetic_order": "antiferromagnetic"}, "notes_on_the_results": {"notes": ["The remaining notes are on the crystal's structure and ground state.", "In its magnetic order, a distortion strains the crystal by up to 0.5% and shifts atoms by up to 0.03 Å, which is averaged out in the structure that is given.", "The ground state leaves out spin–orbit coupling, which is strong on Ru, and can change or remove the moments, and with them the order and any gap."]}, "run_times": {"this_property": ["HSE06 single point (16 atoms, 32 k-points, spin-polarised): 9.8 min on 16 vCPUs (AMD EPYC)."]}}